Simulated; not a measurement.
{"formula": "SrIn4", "space_group": "C2/m", "property": "electric field gradients and quadrupole couplings", "method": {"name": "r²SCAN", "program": "dft", "known_error": "In our tests on 74 crystals, 83 quadrupole couplings of various elements lay typically 10% from the measured ones, and within 25% four times in five, though small ones can be far off."}, "notes": ["The gradients are for atoms at rest. Vzz is the tensor's principal value of largest size. A coupling is the size of eQVzz/h, for the isotope's tabulated quadrupole moment Q (Stone, IAEA, INDC(NDS)-0833, 2021). A site's number counts its element's sites in the structure's order.", "Spin–orbit coupling is left out, which can move the gradients at and beside In. In our tests it moved some heavy elements' by next to nothing, and Bi's in Bi₂Se₃ by over half."], "caution": "Some of these results are doubtful; see the notes after them.", "values": {"sites": {"Sr": {"Vzz_1e21_V_per_m2": 1.12, "asymmetry": 0.71, "isotope": "87Sr", "quadrupole_coupling_size_MHz": 8.25, "highest_NQR_line_MHz": 1.32}, "In1": {"Vzz_1e21_V_per_m2": 12.8, "asymmetry": 0.48, "Vzz_axis": "along a", "isotope": "115In", "quadrupole_coupling_size_MHz": 238, "highest_NQR_line_MHz": 38.9}, "In2": {"Vzz_1e21_V_per_m2": -10.4, "asymmetry": 0.56, "Vzz_axis": "at 34° to its shortest bond (to In)", "isotope": "115In", "quadrupole_coupling_size_MHz": 193, "highest_NQR_line_MHz": 31.4}, "In3": {"Vzz_1e21_V_per_m2": 8.91, "asymmetry": 0.6, "Vzz_axis": "at 70° to its shortest bond (to In)", "isotope": "115In", "quadrupole_coupling_size_MHz": 166, "highest_NQR_line_MHz": 26.9}, "In4": {"Vzz_1e21_V_per_m2": 0.85, "asymmetry": 0.84, "Vzz_axis": "towards a neighbouring In", "isotope": "115In", "quadrupole_coupling_size_MHz": 15.8, "highest_NQR_line_MHz": 2.47}}}, "structure": {"cell": {"a": 12.35, "b": 5.133, "c": 9.957, "beta": 115.39}, "sites": [["Sr", "4i", 0.1597, 0, 0.2144], ["In", "4i", 0.1478, 0, 0.562], ["In", "4i", 0.1648, 0, 0.8658], ["In", "4i", 0.4272, 0, 0.5917], ["In", "4i", 0.4307, 0, 0.0853]], "relaxed_in": "r²SCAN", "starting_structure": "a calculated one from the Materials Project"}, "ground_state": {"method": "r²SCAN", "program": "dft", "energy_above_hull_meV_per_atom": 0, "magnetic_order": "none"}, "notes_on_the_results": {"notes": ["At In4, a coarser mesh of k-points changes the gradient by 6%.", "By Löwdin's projections, In1's p orbital along the axis of Vzz holds 0.54 electrons, and the two across it 0.71 each on average; In2's p orbital along the axis of Vzz holds 0.77 electrons, and the two across it 0.60 each on average; In3's p orbital along the axis of Vzz holds 0.58 electrons, and the two across it 0.69 each on average. These counts move charge from anions to cations, so they compare only between sites with like neighbours, and to about 0.03 electron. In our tests an imbalance of under 0.2 electron followed the gradient poorly.", "At Sr, a coarser mesh of k-points may change the gradient by up to a quarter, or by 0.04 × 10²¹ V/m² where it is small.", "Where the asymmetry is near 1, Vzz's sign and axis say little."]}, "run_times": {"this_property": ["r²SCAN single point with electric field gradients, 2 runs (10 atoms): 16 s (756 k-points) and 33 s (1,512 k-points) on 16 vCPUs (AMD EPYC).", "r²SCAN single point (10 atoms, 375 k-points): 16 s on 16 vCPUs (AMD EPYC).", "Together these used 17 vCPU-minutes."]}}